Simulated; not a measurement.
{"material": "amorphous In₀.₉Hf₀.₁O₁.₅₅ on 4H-SiC", "family": "amorphous insulators on GaN and silicon carbide", "design": {"channel": "4H-SiC", "host": "In", "guest": "Hf", "share": 0.1, "nitrogen": 0}, "what": "one cell of amorphous In₀.₉Hf₀.₁O₁.₅₅", "formula": "Hf5In40O70", "method": "Quenched from the melt with the learned potential PET-MAD, which also gave the vibrations, and relaxed with its cell in r²SCAN (our DFT code). The gap with vibrations is from one snapshot, so its difference from the gap at rest is noisy. A gap is at Γ. It passes over one filled level for every 20 anions, and up to as many empty ones that are spread over fewer than ten atoms. The optical permittivity is from r²SCAN in VASP.", "check_against_measurements": {"summary": "Barriers for holes were compared with 18 photoemission values from three groups, mostly of simple oxides on GaN. A change of insulator within one group's values was 0.63 eV off, against 1.03 eV for predicting no change, but among the metal oxides alone it was hardly better than predicting no change. Barriers for electrons failed the same check (1.6 eV off, no better than no change), and oxynitrides, the interface's own dipole and the other properties are unchecked.", "properties": {"barrier for holes": {"bar": "missed, with an error in a change of 0.63 eV, where 0.5 was allowed and predicting no change gives 1.03", "least_change_taken_as_resolved": "0.65 eV"}}, "failed": {"barrier for electrons": "an error in a change of 1.63 eV, against a bar of 0.50 and 1.60 for predicting no change"}}, "known_limit": "Against 12 measured cases on GaN and SiC, ten of this method's conduction edges were within about 0.8 eV, as often high as low. MgO's was about 3 eV too low, and that of an oxide of Al and Ti 1.5 eV too high. So a change in the barrier for electrons between insulators was no better than predicting none.", "caveats": ["By our own rule, a cell is partly crystallised if its cations' strongest Bragg peak is over half a perfect crystal's. Glassy ones have 0.15 to 0.4 of it, and some lie between.", "The hybrid's gaps of these glasses can miss those of real films by about 2 eV either way. Silica's is 9.9 eV against a measured 8.9 (Afanas'ev and Stesmans, 2000), and MgO's barriers on GaN are 2.3 eV for holes and 0.1 for electrons, against a measured 1.2 and 2.8 (Supardan and colleagues, 2019)."], "quench_ps": 13.8, "partly_crystallised": false, "density_g_cm3": 6.761, "optical_permittivity_zz": 4.234, "gap_ev": {"r2scan": 1.67, "hse06": 2.625, "dielectric_dependent_pbe0": 3.225, "dielectric_dependent_pbe0_with_vibrations": 3.076}, "cations": {"Hf": {"anions_around": 6.2, "median_bond_angstrom": 2.093}, "In": {"anions_around": 5.25, "median_bond_angstrom": 2.144}}, "largest_force_left_ev_angstrom": 0.048, "structure_from_learned_potential": {"lattice_angstrom": [[11.745, 0.0, 0.0], [0.0, 11.745, 0.0], [0.0, 0.0, 11.745]], "sites_fractional": [["In", 0.8906, 0.5469, 0.7004], ["In", 0.3259, 0.7268, 0.7158], ["In", 0.6956, 0.038, 0.4319], ["Hf", 0.5897, 0.6391, 0.7728], ["In", 0.0795, 0.2898, 0.5351], ["O", 0.0728, 0.177, 0.3886], ["O", 0.9549, 0.8318, 0.3477], ["O", 0.5843, 0.4901, 0.8849], ["In", 0.6724, 0.4782, 0.4937], ["O", 0.2589, 0.9687, 0.453], ["O", 0.4348, 0.923, 0.3002], ["O", 0.6645, 0.6686, 0.1989], ["In", 0.2321, 0.9192, 0.8952], ["O", 0.4325, 0.2265, 0.4463], ["O", 0.5476, 0.5889, 0.6084], ["O", 0.7714, 0.1992, 0.0382], ["O", 0.2758, 0.3597, 0.2342], ["O", 0.6168, 0.9656, 0.8307], ["O", 0.5383, 0.0278, 0.5203], ["Hf", 0.4003, 0.4555, 0.8989], ["O", 0.3946, 0.8653, 0.8216], ["In", 0.9995, 0.0141, 0.332], ["Hf", 0.0574, 0.1272, 0.7865], ["In", 0.8279, 0.7534, 0.1949], ["O", 0.9988, 0.7995, 0.1201], ["O", 0.9609, 0.2082, 0.6413], ["In", 0.7244, 0.091, 0.8842], ["O", 0.7888, 0.9467, 0.9967], ["O", 0.0203, 0.4965, 0.0217], ["In", 0.5578, 0.8004, 0.2515], ["O", 0.8483, 0.8638, 0.6463], ["In", 0.1844, 0.1984, 0.2549], ["In", 0.3196, 0.7973, 0.4113], ["O", 0.3931, 0.4741, 0.4174], ["O", 0.7218, 0.6494, 0.482], ["O", 0.7137, 0.8931, 0.2184], ["O", 0.9046, 0.0557, 0.1711], ["In", 0.2419, 0.5075, 0.34], ["O", 0.1019, 0.2635, 0.1089], ["In", 0.9364, 0.222, 0.1105], ["O", 0.68, 0.8585, 0.4439], ["In", 0.0752, 0.4393, 0.8392], ["O", 0.1946, 0.1913, 0.6286], ["In", 0.6947, 0.3137, 0.2108], ["In", 0.3122, 0.6847, 0.0902], ["O", 0.0441, 0.9925, 0.6627], ["O", 0.8126, 0.4329, 0.5874], ["O", 0.3648, 0.3858, 0.7425], ["O", 0.762, 0.6404, 0.7784], ["In", 0.598, 0.5972, 0.0538], ["In", 0.5076, 0.8974, 0.9612], ["O", 0.5771, 0.0507, 0.0513], ["O", 0.2297, 0.0587, 0.7876], ["O", 0.61, 0.7358, 0.9286], ["O", 0.7235, 0.1496, 0.5877], ["O", 0.4252, 0.5475, 0.0557], ["In", 0.3075, 0.2219, 0.7796], ["In", 0.4365, 0.1668, 0.0687], ["O", 0.8838, 0.0941, 0.8075], ["O", 0.8722, 0.4006, 0.8244], ["O", 0.87, 0.3471, 0.2123], ["O", 0.19, 0.5801, 0.1824], ["O", 0.4391, 0.1189, 0.7069], ["O", 0.9281, 0.6178, 0.259], ["O", 0.9711, 0.6765, 0.5849], ["In", 0.9688, 0.9472, 0.0288], ["O", 0.3482, 0.1276, 0.2275], ["O", 0.4054, 0.8166, 0.5756], ["In", 0.0094, 0.8087, 0.7107], ["In", 0.4097, 0.4683, 0.5938], ["In", 0.5451, 0.2022, 0.5951], ["O", 0.2772, 0.5884, 0.6183], ["O", 0.6789, 0.2465, 0.8078], ["O", 0.125, 0.2705, 0.8454], ["O", 0.6254, 0.4016, 0.3448], ["O", 0.8698, 0.0213, 0.4488], ["O", 0.5653, 0.3725, 0.5937], ["In", 0.4055, 0.0634, 0.4002], ["In", 0.2957, 0.9539, 0.1794], ["In", 0.2153, 0.0073, 0.6161], ["In", 0.4541, 0.3428, 0.3144], ["O", 0.1977, 0.7603, 0.9763], ["O", 0.5926, 0.7891, 0.6869], ["O", 0.3881, 0.2794, 0.9411], ["In", 0.5011, 0.9488, 0.692], ["O", 0.3492, 0.0012, 0.0164], ["O", 0.2478, 0.7929, 0.2344], ["O", 0.5258, 0.2918, 0.1594], ["O", 0.6863, 0.1342, 0.2804], ["O", 0.713, 0.4524, 0.0773], ["O", 0.029, 0.6145, 0.8072], ["O", 0.1822, 0.6712, 0.4133], ["In", 0.7801, 0.7838, 0.8948], ["Hf", 0.7231, 0.041, 0.1417], ["Hf", 0.5757, 0.7415, 0.5196], ["In", 0.8726, 0.04, 0.6258], ["O", 0.4754, 0.7093, 0.3829], ["O", 0.2333, 0.4789, 0.9337], ["O", 0.1191, 0.4342, 0.4399], ["O", 0.0484, 0.438, 0.6594], ["O", 0.133, 0.0226, 0.2141], ["O", 0.0826, 0.0307, 0.9355], ["O", 0.4197, 0.6119, 0.8138], ["In", 0.0798, 0.7212, 0.2682], ["In", 0.1758, 0.4237, 0.0904], ["O", 0.9533, 0.8255, 0.8805], ["O", 0.8384, 0.6663, 0.0284], ["In", 0.8785, 0.5085, 0.1312], ["In", 0.8466, 0.7821, 0.4857], ["In", 0.721, 0.3766, 0.9177], ["In", 0.8079, 0.2869, 0.6852], ["In", 0.114, 0.571, 0.5572], ["In", 0.0273, 0.6813, 0.9738], ["O", 0.1859, 0.8335, 0.7196], ["O", 0.4561, 0.7936, 0.0996]]}, "structure_after_r2scan": {"lattice_angstrom": [[11.761, -0.127, -0.03], [-0.127, 11.711, 0.056], [-0.03, 0.056, 11.779]], "sites_fractional": [["In", 0.8898, 0.5494, 0.7004], ["In", 0.3245, 0.7265, 0.716], ["In", 0.6968, 0.0392, 0.4326], ["Hf", 0.5894, 0.6413, 0.7742], ["In", 0.0798, 0.2893, 0.5332], ["O", 0.0746, 0.1752, 0.388], ["O", 0.9541, 0.83, 0.3465], ["O", 0.583, 0.4906, 0.8865], ["In", 0.6715, 0.4793, 0.4938], ["O", 0.2591, 0.9677, 0.4543], ["O", 0.4349, 0.9222, 0.2995], ["O", 0.6628, 0.6661, 0.202], ["In", 0.2329, 0.9188, 0.8947], ["O", 0.4315, 0.2258, 0.4441], ["O", 0.5474, 0.5896, 0.6112], ["O", 0.7728, 0.198, 0.0361], ["O", 0.2753, 0.36, 0.2356], ["O", 0.6118, 0.9721, 0.8306], ["O", 0.5391, 0.0282, 0.5189], ["Hf", 0.3993, 0.4563, 0.9002], ["O", 0.3939, 0.865, 0.8225], ["In", 0.9988, 0.0132, 0.3317], ["Hf", 0.0594, 0.1283, 0.7859], ["In", 0.8276, 0.7509, 0.1954], ["O", 0.9997, 0.7992, 0.1196], ["O", 0.9607, 0.2084, 0.639], ["In", 0.7262, 0.0925, 0.884], ["O", 0.7895, 0.9467, 0.9957], ["O", 0.0201, 0.4951, 0.0216], ["In", 0.558, 0.7989, 0.2535], ["O", 0.8473, 0.8627, 0.6488], ["In", 0.1858, 0.1961, 0.2538], ["In", 0.3198, 0.7974, 0.4124], ["O", 0.3917, 0.4734, 0.4171], ["O", 0.7206, 0.6515, 0.4841], ["O", 0.7153, 0.89, 0.2168], ["O", 0.9057, 0.056, 0.1708], ["In", 0.2411, 0.5078, 0.3403], ["O", 0.1017, 0.2621, 0.1093], ["In", 0.9355, 0.2242, 0.1093], ["O", 0.6787, 0.8594, 0.4424], ["In", 0.0732, 0.4405, 0.8391], ["O", 0.1916, 0.1924, 0.6313], ["In", 0.694, 0.3128, 0.2125], ["In", 0.3135, 0.6837, 0.0906], ["O", 0.0442, 0.9921, 0.6628], ["O", 0.8102, 0.4345, 0.5886], ["O", 0.3646, 0.3881, 0.7431], ["O", 0.7616, 0.6397, 0.78], ["In", 0.5998, 0.5963, 0.0548], ["In", 0.5082, 0.8969, 0.9614], ["O", 0.5782, 0.0503, 0.0522], ["O", 0.2305, 0.0592, 0.788], ["O", 0.6112, 0.7372, 0.9291], ["O", 0.7251, 0.1501, 0.5865], ["O", 0.4253, 0.547, 0.0562], ["In", 0.3107, 0.2219, 0.7786], ["In", 0.4381, 0.165, 0.0679], ["O", 0.8851, 0.0962, 0.8076], ["O", 0.8724, 0.4017, 0.8252], ["O", 0.8699, 0.345, 0.2137], ["O", 0.1893, 0.5792, 0.1825], ["O", 0.4346, 0.1178, 0.6993], ["O", 0.9281, 0.6157, 0.258], ["O", 0.9714, 0.6793, 0.5841], ["In", 0.9702, 0.9491, 0.0305], ["O", 0.3482, 0.1269, 0.2258], ["O", 0.4064, 0.8166, 0.576], ["In", 0.0097, 0.8093, 0.7123], ["In", 0.4081, 0.4688, 0.5928], ["In", 0.5462, 0.2023, 0.5914], ["O", 0.2768, 0.5885, 0.6164], ["O", 0.6795, 0.2475, 0.8061], ["O", 0.1233, 0.2721, 0.8461], ["O", 0.626, 0.401, 0.345], ["O", 0.8703, 0.0161, 0.4499], ["O", 0.5623, 0.3732, 0.592], ["In", 0.4066, 0.0623, 0.3981], ["In", 0.2943, 0.9535, 0.1793], ["In", 0.2156, 0.0091, 0.6159], ["In", 0.453, 0.3448, 0.3135], ["O", 0.1987, 0.7589, 0.9769], ["O", 0.5935, 0.7922, 0.6876], ["O", 0.3904, 0.2785, 0.9399], ["In", 0.4999, 0.9494, 0.6916], ["O", 0.3503, 0.9995, 0.0169], ["O", 0.2485, 0.7911, 0.234], ["O", 0.5253, 0.2908, 0.1609], ["O", 0.6891, 0.1325, 0.279], ["O", 0.713, 0.45, 0.0768], ["O", 0.0287, 0.6176, 0.8079], ["O", 0.1805, 0.6713, 0.4128], ["In", 0.7824, 0.7833, 0.8963], ["Hf", 0.7242, 0.0393, 0.1411], ["Hf", 0.5746, 0.7428, 0.5215], ["In", 0.8734, 0.0399, 0.6262], ["O", 0.4736, 0.709, 0.3853], ["O", 0.233, 0.4788, 0.9338], ["O", 0.1166, 0.4352, 0.4398], ["O", 0.0463, 0.4403, 0.66], ["O", 0.1327, 0.02, 0.2148], ["O", 0.0851, 0.0296, 0.9338], ["O", 0.4195, 0.6131, 0.8142], ["In", 0.0796, 0.7214, 0.2677], ["In", 0.1756, 0.4239, 0.0909], ["O", 0.9551, 0.8262, 0.8818], ["O", 0.8367, 0.6645, 0.0292], ["In", 0.8792, 0.5062, 0.1305], ["In", 0.8465, 0.7856, 0.4867], ["In", 0.7197, 0.3784, 0.9158], ["In", 0.8112, 0.2869, 0.6857], ["In", 0.1122, 0.5727, 0.5564], ["In", 0.0272, 0.6818, 0.9746], ["O", 0.1868, 0.8338, 0.7184], ["O", 0.4591, 0.7917, 0.1002]]}, "run_times": ["r²SCAN and HSE06 on the channel's crystal in our DFT code (8 atoms): 8 s on 16 vCPUs (Intel Xeon).", "melt, quench and vibrations of the glass with PET-MAD, 6 runs (115 atoms): 1,716 to 1,802 s each on 4 vCPUs (AMD EPYC).", "r²SCAN relaxation of the glass in our DFT code, 6 runs (115 atoms): 236 to 539 s each on 16 vCPUs (AMD EPYC, Intel Xeon).", "levels of the glass in our DFT code, once with HSE06 and twice with dielectric-dependent PBE0, 6 runs (115 atoms): 492 to 1,246 s each on 16 vCPUs (AMD EPYC, Intel Xeon).", "melt and quench of the insulator on the channel with PET-MAD, 10 runs (287 atoms): 749 to 1,466 s each on 16 vCPUs (AMD EPYC, Intel Xeon).", "r²SCAN relaxation of the stack in our DFT code, 10 runs (383 atoms): 252 to 558 s each on 16 vCPUs (AMD EPYC, Intel Xeon)."]}